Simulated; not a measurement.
{"formula": "DyYGeCl2", "space_group": "P3m1", "property": "effective masses", "method": {"name": "r²SCAN+rVV10 without spin–orbit coupling or phonons, as the bare bands' conductivity masses, averaged over each edge's carriers at 300 K", "program": "Our DFT code and BoltzTraP2 26.3.1"}, "notes": ["A carrier's mass is the harmonic mean over directions.", "The distance to the next band is the least at one k-point, among the states within 0.1 eV of the edge.", "Real 4f levels, which are left out, can lie within the gap, and then take the place of a band edge.", "Spin–orbit coupling splits a degenerate valence top, and can make the holes' density-of-states mass lighter.", "The remaining notes are on the crystal's structure and ground state.", "Dy is calculated as trivalent, with its 4f electrons held in the core, so their moment and levels are left out. Its PAW file is pslibrary's, regenerated with an added f projector that was set by agreement with VASP.", "Dy is really divalent in salts such as its diiodide, but is held trivalent here. So this crystal may really lie above a mixture that holds Dy²⁺."], "caution": "Some of these results are doubtful; see the notes after them.", "values": {"electron_mass_mₑ": 0.3, "electron_masses_by_direction_mₑ": {"in the ab plane": 0.23, "along c": 0.98}, "electron_density_of_states_mass_mₑ": 1.0, "effective_density_of_conduction_states_at_300_K_per_cm3": 2.6e+19, "conduction_bottom_at": "M", "distance_to_the_next_conduction_band_eV": 2.37, "hole_mass_mₑ": 0.99, "hole_masses_by_direction_mₑ": {"in the ab plane": 0.67, "along c": 17}, "hole_density_of_states_mass_mₑ": 2.4, "effective_density_of_valence_states_at_300_K_per_cm3": 9.1e+19, "valence_top_at": "Γ", "distance_to_the_next_valence_band_eV": 0.0}, "structure": {"cell": {"a": 4.061, "c": 9.123}, "sites": [["Dy", "1a", 0, 0, 0], ["Y", "1b", "1/3", "2/3", 0.3522], ["Ge", "1c", "2/3", "1/3", 0.1754], ["Cl", "1a", 0, 0, 0.5222], ["Cl", "1b", "1/3", "2/3", 0.8311]], "relaxed_in": "r²SCAN+rVV10", "starting_structure": "a calculated one from the Open Quantum Materials Database"}, "ground_state": {"method": "r²SCAN+rVV10", "program": "our DFT code", "energy_above_hull_meV_per_atom": 0, "magnetic_order_without_4f_moments": "none"}, "notes_on_the_results": {"notes": ["Two bands meet at the valence top, to within 5 meV.", "The gap of these bands, 0.20 eV, is well under HSE06's, 0.40, so a light band's mass is probably too light.", "The remaining notes are on the crystal's structure and ground state.", "In r²SCAN+rVV10, a gap as narrow as this crystal's is often half the real one, or less."], "on_the_method": {"known_error": "These bands' gap is far from HSE06's, which our tests don't cover, and a light band's mass can then be off by a factor of two or more."}}, "run_times": {"this_property": ["Our DFT code, r²SCAN+rVV10 single point with band energies, 3 runs (5 atoms, 243 k-points): from 8 s (bands at 7 k-points) to 26 s (bands at 202 k-points) on 4 vCPUs (Intel Xeon), summing to 44 s.", "Our DFT code, r²SCAN+rVV10 single point with band energies, 3 runs (5 atoms, 243 k-points): from 8 s (bands at 247 k-points) to 14 s (bands at 320 k-points) on 16 vCPUs (Intel Xeon), summing to 33 s.", "BoltzTraP2, band interpolation and Boltzmann transport (5 atoms, 3 bands, 474 irreducible k-points): 38 s on 4 vCPUs (AMD EPYC).", "Together these used 14 vCPU-minutes."]}}